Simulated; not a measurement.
{"formula": "Y2Ag2Se3S", "space_group": "Cm", "property": "electric field gradients and quadrupole couplings", "method": {"name": "r²SCAN", "program": "dft", "known_error": "In our tests on 74 crystals, 83 quadrupole couplings of various elements lay typically 10% from the measured ones, and within 25% four times in five, though small ones can be far off."}, "notes": ["The gradients are for atoms at rest. Vzz is the tensor's principal value of largest size. A coupling is the size of eQVzz/h, for the isotope's tabulated quadrupole moment Q (Stone, IAEA, INDC(NDS)-0833, 2021). A site's number counts its element's sites in the structure's order.", "The remaining notes are on the crystal's structure and ground state.", "r²SCAN puts Cu's and Ag's filled d levels too high, so such a compound's gap is typically 0.6 to 1.1 eV too narrow, and can close."], "caution": "Some of these results are doubtful; see the notes after them.", "values": {"sites": {"Ag": {"Vzz_1e21_V_per_m2": 5.87, "asymmetry": 0.06}, "Y1": {"Vzz_1e21_V_per_m2": -1.8, "asymmetry": 0.84}, "Y2": {"Vzz_1e21_V_per_m2": -0.31, "asymmetry": 0.99}, "Se1": {"Vzz_1e21_V_per_m2": 8.87, "asymmetry": 0.61}, "Se2": {"Vzz_1e21_V_per_m2": 7.89, "asymmetry": 0.72}, "S": {"Vzz_1e21_V_per_m2": 4.53, "asymmetry": 0.44, "Vzz_axis": "along b", "isotope": "33S", "quadrupole_coupling_size_MHz": 7.61, "highest_NQR_line_MHz": 3.93}}}, "structure": {"cell": {"a": 9.388, "b": 9.634, "c": 4.229, "beta": 90.67}, "sites": [["Ag", "4b", 0, 0.249, 0], ["Y", "2a", 0.2373, 0, 0.7561], ["Y", "2a", 0.7524, 0, 0.2], ["Se", "2a", 0.4467, 0, 0.2575], ["Se", "4b", 0.248, 0.2977, 0.7051], ["S", "2a", 0.0462, 0, 0.2429]], "relaxed_in": "r²SCAN", "starting_structure": "a calculated one from the Open Quantum Materials Database"}, "ground_state": {"method": "r²SCAN", "program": "dft", "energy_above_hull_meV_per_atom": 11, "magnetic_order": "none"}, "notes_on_the_results": {"notes": ["By Löwdin's projections, S's p orbital along the axis of Vzz holds 1.61 electrons, and the two across it 1.64 each on average. These counts move charge from anions to cations, so they compare only between sites with like neighbours, and to about 0.03 electron. In our tests an imbalance of under 0.2 electron followed the gradient poorly.", "Where the asymmetry is near 1, Vzz's sign and axis say little."]}, "run_times": {"this_property": ["r²SCAN single point with electric field gradients (8 atoms, 192 k-points): 26 s on 4 vCPUs (AMD EPYC).", "r²SCAN single point (8 atoms, 192 k-points): 31 s on 4 vCPUs (AMD EPYC).", "Together these used 3.8 vCPU-minutes."]}}